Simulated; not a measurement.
{"material": "amorphous Ta₂Ti₂O₉ on monolayer MoS₂", "family": "amorphous insulators on monolayer channels", "design": {"channel": "MoS2", "host": "Ta", "guest": "Ti", "share": 0.5, "nitrogen": 0}, "what": "one periodic stack of amorphous Ta₂Ti₂O₉ and monolayer MoS₂, with two interfaces", "formula": "Mo12Ta18Ti18H8O85S24", "method": "A stack is periodic, with one perfect trigonal prismatic sheet of 12 formula units between the two faces of a film of the insulator. The film was melted and quenched alone by the learned potential PET-MAD, with every mass set to 25 u, and four hydrogens on each face, which extra anions balance (two H₂O in an oxide). Restraints kept it within 21 Å, the anions apart, and each hydrogen on an anion near its face. That potential, with D3's dispersion, laid the sheet on the film and set the stack's height. Then r²SCAN+rVV10 relaxed its atoms for up to about eight steps at Γ, and r²SCAN at one other k-point lined up the sheet and the film's middle by the potentials at their atoms. The insulator's edges are medians over 6 cells of the glass alone, which PET-MAD quenched and r²SCAN relaxed. They are from PBE0 with 1/ε∞ of exact exchange, in one snapshot of PET-MAD's zero-point and 300 K vibrations. The sheet is cut from the 2H crystal, as r²SCAN+rVV10 relaxes that. Its edges are the free sheet's in HSE06, each moved as spin–orbit coupling moves r²SCAN's. The code is our DFT code, but for the crystal, the spin–orbit shifts and the glass's ε∞, which are VASP's.", "check_against_measurements": {"summary": "This method failed its check, against 20 barriers for holes by photoemission on MoS₂ and WS₂ of one or more layers. A change of insulator was 1.31 eV off (root mean square), where 0.5 was allowed and predicting no change gives 1.28. The values were 1.0 eV off, and the worst, one each of TiO₂ and ZnO, 2.5 eV. Three changes of channel on silica were 0.95 eV off, against 0.57. Six conduction edges by internal photoemission were from 0.4 eV too low to 1.4 eV too high. These figures are from before hydrogen was tethered to the anions in the melt. The channel's gap, which the barrier for electrons subtracts, is unchecked, as are the density, the permittivity and the bonds.", "properties": {}}, "caveats": ["The barriers rest on the dipoles of the film's faces, which the potential and the assumed amount of hydrogen set, and the standard errors leave that out. The potential feels no long-range field, and nothing keeps a film unpolarised. So a stack's barriers are for the film's middle, between faces whose own can differ by 2 eV. An insulator that is grown on a sheet may meet it quite differently, and its screening of the sheet's gap isn't included.", "A stack has a gap if r²SCAN gives it over 0.3 eV at its one k-point. The others are averaged in, and the mean is unsound if they are the majority.", "By our own rule, a cell is partly crystallised if its cations' strongest Bragg peak is over half a perfect crystal's. Glassy ones have 0.15 to 0.4 of it, and some lie between.", "The hybrid's gaps of these glasses can miss those of real films by about 2 eV either way. Silica's is 9.9 eV against a measured 8.9 (Afanas'ev and Stesmans, 2000).", "The quick quench leaves defects in some films, such as molecules of water, or silicon with under four anions."], "against_photoemission": "This very pair wasn't compared. In the check's TiO₂ on monolayer MoS₂, the barrier for holes is within 0.1 eV of one group's measured value. In the check's TiO₂ on multilayer MoS₂, the barrier for holes is 2.49 eV above one group's measured value. Those two groups' measurements conflict by about 2.5 eV, once the calculated change with thickness is allowed for. This design may miss by another amount.", "this_stack": {"electron_barrier_ev": 0.289, "hole_barrier_ev": 2.773, "r2scan_gap_at_one_k_point_ev": 1.316}, "mean_of_all_stacks": {"electron_barrier_ev": 0.649, "hole_barrier_ev": 2.414, "percent_with_a_gap": 100.0}, "partly_crystallised": false, "strongest_bragg_peak_of_the_cations": 0.241, "closest_pair_across_without_hydrogen": {"atoms": "S–O", "angstrom": 2.82}, "hydrogens_on_no_anion": 0, "oxygens_with_two_or_more_hydrogens": 0, "quench_ps": 14.1, "structure_from_learned_potential": {"lattice_angstrom": [[11.0, 0.0, 0.0], [-5.5, 9.526, 0.0], [0.0, 0.0, 26.439]], "sites_fractional": [["Mo", 0.1973, 0.6418, 0.0545], ["S", 0.8627, 0.3078, 0.9947], ["S", 0.8626, 0.3082, 0.1125], ["Mo", 0.3615, 0.9743, 0.0538], ["S", 0.0327, 0.6423, 0.9962], ["S", 0.0295, 0.6418, 0.1128], ["Mo", 0.1952, 0.1416, 0.0535], ["S", 0.8625, 0.8098, 0.9953], ["S", 0.8612, 0.8083, 0.1129], ["Mo", 0.3618, 0.4752, 0.0535], ["S", 0.0284, 0.1413, 0.995], ["S", 0.0295, 0.1424, 0.1125], ["Mo", 0.5282, 0.8088, 0.0536], ["S", 0.1952, 0.4755, 0.9949], ["S", 0.1957, 0.4743, 0.1128], ["Mo", 0.528, 0.3075, 0.053], ["S", 0.1949, 0.9743, 0.995], ["S", 0.1956, 0.9759, 0.1126], ["Mo", 0.6953, 0.6426, 0.0535], ["S", 0.3613, 0.3081, 0.9944], ["S", 0.3623, 0.3085, 0.112], ["Mo", 0.8621, 0.9753, 0.054], ["S", 0.5286, 0.6426, 0.9946], ["S", 0.5283, 0.6428, 0.112], ["Mo", 0.6955, 0.1411, 0.0537], ["S", 0.3615, 0.8083, 0.9952], ["S", 0.3629, 0.8094, 0.1129], ["Mo", 0.8639, 0.4746, 0.0534], ["S", 0.5282, 0.1404, 0.9948], ["S", 0.5284, 0.142, 0.1123], ["Mo", 0.0288, 0.8084, 0.054], ["S", 0.6965, 0.4758, 0.9946], ["S", 0.6963, 0.474, 0.111], ["Mo", 0.0293, 0.3082, 0.0537], ["S", 0.6957, 0.9748, 0.9949], ["S", 0.6951, 0.9747, 0.1126], ["O", 0.1526, 0.176, 0.8307], ["O", 0.5224, 0.9123, 0.4462], ["O", 0.3154, 0.4932, 0.8649], ["O", 0.1534, 0.1211, 0.5487], ["O", 0.6019, 0.3146, 0.2558], ["Ta", 0.6379, 0.6515, 0.5072], ["Ti", 0.8298, 0.8036, 0.3194], ["Ta", 0.5757, 0.894, 0.2801], ["O", 0.8387, 0.4429, 0.5253], ["O", 0.1504, 0.7443, 0.6797], ["O", 0.1125, 0.7548, 0.2789], ["Ta", 0.0008, 0.5754, 0.6564], ["O", 0.3133, 0.284, 0.3963], ["O", 0.8413, 0.9092, 0.3812], ["O", 0.3345, 0.2538, 0.639], ["Ta", 0.2762, 0.6, 0.8165], ["O", 0.7064, 0.812, 0.4651], ["O", 0.9806, 0.9317, 0.7727], ["Ta", 0.0079, 0.6696, 0.8552], ["O", 0.1404, 0.6129, 0.3458], ["O", 0.8868, 0.904, 0.6573], ["O", 0.8856, 0.5146, 0.7146], ["O", 0.8681, 0.4474, 0.3235], ["Ta", 0.4319, 0.4841, 0.3873], ["O", 0.2488, 0.7999, 0.4084], ["O", 0.4432, 0.2097, 0.5594], ["O", 0.3477, 0.9262, 0.5163], ["O", 0.2731, 0.045, 0.7437], ["O", 0.6451, 0.4925, 0.5437], ["O", 0.0518, 0.6077, 0.5844], ["O", 0.9832, 0.9042, 0.2844], ["O", 0.646, 0.9797, 0.3444], ["O", 0.2049, 0.3398, 0.7099], ["O", 0.1295, 0.8739, 0.8409], ["Ti", 0.2207, 0.3244, 0.6429], ["Ta", 0.8941, 0.6404, 0.5487], ["O", 0.5536, 0.711, 0.3797], ["O", 0.8429, 0.6861, 0.4832], ["O", 0.5911, 0.6825, 0.6436], ["Ti", 0.8043, 0.7703, 0.7728], ["Ti", 0.4419, 0.6731, 0.611], ["Ta", 0.7721, 0.5077, 0.3689], ["O", 0.3257, 0.11, 0.4743], ["Ti", 0.2721, 0.0556, 0.5391], ["O", 0.1334, 0.4887, 0.2528], ["O", 0.0776, 0.8125, 0.5376], ["O", 0.23, 0.0009, 0.3411], ["O", 0.4277, 0.7756, 0.6818], ["O", 0.7595, 0.3971, 0.4233], ["Ti", 0.0443, 0.3404, 0.7262], ["O", 0.9419, 0.005, 0.4841], ["O", 0.896, 0.5278, 0.2245], ["O", 0.2989, 0.534, 0.4185], ["O", 0.3039, 0.9905, 0.6102], ["O", 0.0371, 0.425, 0.6673], ["O", 0.6293, 0.0396, 0.2333], ["O", 0.8497, 0.5996, 0.6262], ["O", 0.3643, 0.4871, 0.3219], ["O", 0.5835, 0.4559, 0.3648], ["Ta", 0.4581, 0.1813, 0.6357], ["Ta", 0.9778, 0.1195, 0.538], ["O", 0.305, 0.496, 0.6139], ["O", 0.8172, 0.0173, 0.5778], ["O", 0.0958, 0.9559, 0.4246], ["O", 0.7122, 0.047, 0.6725], ["Ti", 0.9175, 0.8595, 0.4381], ["Ti", 0.4954, 0.7769, 0.7473], ["O", 0.4514, 0.0373, 0.6837], ["O", 0.8798, 0.6992, 0.384], ["O", 0.4452, 0.0946, 0.4005], ["Ta", 0.8189, 0.433, 0.7805], ["O", 0.6338, 0.1952, 0.4942], ["O", 0.784, 0.1294, 0.4289], ["Ti", 0.7518, 0.0756, 0.7378], ["Ti", 0.7181, 0.5003, 0.241], ["O", 0.6969, 0.8871, 0.7567], ["Ti", 0.4708, 0.0416, 0.4617], ["Ta", 0.0221, 0.5556, 0.2781], ["O", 0.3703, 0.447, 0.215], ["O", 0.5135, 0.682, 0.5476], ["O", 0.5869, 0.0637, 0.7645], ["O", 0.4237, 0.6037, 0.7685], ["Ti", 0.647, 0.3286, 0.5455], ["Ti", 0.8746, 0.0565, 0.6455], ["O", 0.5269, 0.2824, 0.701], ["O", 0.6286, 0.3237, 0.7904], ["O", 0.8535, 0.282, 0.7592], ["O", 0.9172, 0.6729, 0.9085], ["Ti", 0.2131, 0.7543, 0.5409], ["O", 0.5244, 0.5293, 0.4573], ["Ti", 0.3264, 0.531, 0.2585], ["O", 0.8822, 0.6456, 0.7971], ["O", 0.1256, 0.4819, 0.7756], ["Ta", 0.2392, 0.8377, 0.3382], ["O", 0.7674, 0.6148, 0.298], ["Ti", 0.7679, 0.7183, 0.6463], ["O", 0.1821, 0.6376, 0.4907], ["Ti", 0.3282, 0.8614, 0.6547], ["O", 0.6269, 0.5583, 0.2038], ["O", 0.9427, 0.1427, 0.7155], ["O", 0.7515, 0.6725, 0.7154], ["O", 0.7158, 0.8411, 0.2816], ["O", 0.3785, 0.7928, 0.7921], ["O", 0.0033, 0.4301, 0.4264], ["O", 0.9102, 0.4622, 0.8419], ["O", 0.7, 0.7214, 0.8303], ["Ta", 0.1744, 0.5955, 0.4193], ["Ti", 0.2784, 0.1044, 0.4035], ["Ta", 0.6533, 0.8924, 0.4055], ["O", 0.6497, 0.277, 0.6115], ["O", 0.177, 0.6515, 0.8626], ["O", 0.9559, 0.2654, 0.5115], ["Ta", 0.1599, 0.0235, 0.8005], ["O", 0.7948, 0.7398, 0.5702], ["Ta", 0.48, 0.1514, 0.7533], ["O", 0.3849, 0.1406, 0.8215], ["O", 0.0432, 0.2044, 0.6158], ["O", 0.4448, 0.7211, 0.2495], ["O", 0.4044, 0.8879, 0.3079], ["Ta", 0.8357, 0.2902, 0.4618], ["O", 0.3377, 0.7702, 0.5957], ["H", 0.502, 0.2777, 0.2577], ["H", 0.5158, 0.5119, 0.2064], ["H", 0.6281, 0.1264, 0.2377], ["H", 0.0476, 0.8721, 0.2744], ["H", 0.7054, 0.6617, 0.8559], ["H", 0.2864, 0.4868, 0.8999], ["H", 0.2216, 0.2688, 0.8422], ["H", 0.4376, 0.1965, 0.85]]}, "structure_after_r2scan": {"lattice_angstrom": [[11.0, 0.0, 0.0], [-5.5, 9.526, 0.0], [0.0, 0.0, 26.439]], "sites_fractional": [["Mo", 0.2292, 0.6471, 0.0521], ["S", 0.8949, 0.3126, 0.9925], ["S", 0.8948, 0.3134, 0.1109], ["Mo", 0.3944, 0.9798, 0.0519], ["S", 0.0641, 0.6474, 0.9935], ["S", 0.0619, 0.6462, 0.111], ["Mo", 0.228, 0.1466, 0.052], ["S", 0.8948, 0.8154, 0.9937], ["S", 0.8939, 0.8122, 0.1116], ["Mo", 0.395, 0.4798, 0.0516], ["S", 0.0608, 0.1458, 0.9931], ["S", 0.0621, 0.1474, 0.1114], ["Mo", 0.5614, 0.8138, 0.0516], ["S", 0.228, 0.4798, 0.9927], ["S", 0.2284, 0.4798, 0.1108], ["Mo", 0.5614, 0.313, 0.0515], ["S", 0.2272, 0.9795, 0.9928], ["S", 0.2279, 0.9799, 0.1111], ["Mo", 0.7281, 0.6467, 0.0518], ["S", 0.3943, 0.3126, 0.9925], ["S", 0.3956, 0.3135, 0.1108], ["Mo", 0.8946, 0.9802, 0.0527], ["S", 0.5617, 0.6469, 0.9924], ["S", 0.5609, 0.6474, 0.1102], ["Mo", 0.728, 0.1467, 0.0519], ["S", 0.3947, 0.8136, 0.9926], ["S", 0.3953, 0.8138, 0.1112], ["Mo", 0.8958, 0.4798, 0.0514], ["S", 0.5611, 0.146, 0.9927], ["S", 0.5611, 0.1468, 0.1109], ["Mo", 0.061, 0.8131, 0.0521], ["S", 0.7281, 0.4797, 0.9926], ["S", 0.7296, 0.4792, 0.1099], ["Mo", 0.0612, 0.3129, 0.0519], ["S", 0.7289, 0.9804, 0.993], ["S", 0.7271, 0.9799, 0.1113], ["O", 0.1434, 0.1716, 0.833], ["O", 0.5115, 0.9118, 0.4459], ["O", 0.3041, 0.4807, 0.8626], ["O", 0.1443, 0.1221, 0.5499], ["O", 0.5969, 0.3051, 0.257], ["Ta", 0.6301, 0.6552, 0.5076], ["Ti", 0.8197, 0.8026, 0.3199], ["Ta", 0.5658, 0.8925, 0.2795], ["O", 0.8286, 0.4423, 0.5258], ["O", 0.1387, 0.7427, 0.681], ["O", 0.1055, 0.755, 0.2784], ["Ta", 0.9897, 0.5745, 0.6569], ["O", 0.3046, 0.2864, 0.3978], ["O", 0.8313, 0.9105, 0.3813], ["O", 0.3244, 0.2505, 0.6395], ["Ta", 0.2673, 0.5939, 0.8168], ["O", 0.6977, 0.8148, 0.4655], ["O", 0.9709, 0.9292, 0.7743], ["Ta", 0.0016, 0.6659, 0.8561], ["O", 0.1229, 0.6119, 0.3475], ["O", 0.8835, 0.9056, 0.658], ["O", 0.874, 0.5128, 0.7148], ["O", 0.8543, 0.4466, 0.3215], ["Ta", 0.4231, 0.4869, 0.3873], ["O", 0.2361, 0.8019, 0.4092], ["O", 0.4333, 0.2077, 0.5595], ["O", 0.3392, 0.9257, 0.5174], ["O", 0.2632, 0.0396, 0.7452], ["O", 0.6384, 0.4943, 0.5442], ["O", 0.0403, 0.6078, 0.5849], ["O", 0.9791, 0.9049, 0.288], ["O", 0.6374, 0.9804, 0.3441], ["O", 0.1929, 0.3372, 0.7095], ["O", 0.122, 0.8699, 0.8417], ["Ti", 0.2112, 0.3223, 0.6431], ["Ta", 0.8833, 0.6385, 0.5493], ["O", 0.5462, 0.7113, 0.3804], ["O", 0.8352, 0.6889, 0.4842], ["O", 0.5856, 0.6941, 0.6458], ["Ti", 0.7969, 0.7662, 0.7741], ["Ti", 0.4332, 0.6743, 0.6118], ["Ta", 0.7624, 0.508, 0.3685], ["O", 0.3099, 0.1031, 0.4744], ["Ti", 0.2599, 0.0533, 0.5399], ["O", 0.1258, 0.4869, 0.254], ["O", 0.0689, 0.8142, 0.5388], ["O", 0.2317, 0.0071, 0.341], ["O", 0.4131, 0.7719, 0.6829], ["O", 0.7526, 0.3985, 0.4232], ["Ti", 0.0325, 0.3399, 0.7262], ["O", 0.9343, 0.0048, 0.4851], ["O", 0.8912, 0.5303, 0.224], ["O", 0.29, 0.5374, 0.4183], ["O", 0.2944, 0.9892, 0.6106], ["O", 0.0236, 0.422, 0.6671], ["O", 0.6138, 0.0374, 0.2332], ["O", 0.8395, 0.5998, 0.6265], ["O", 0.3589, 0.4896, 0.3221], ["O", 0.5738, 0.4558, 0.3662], ["Ta", 0.4491, 0.1794, 0.6368], ["Ta", 0.9674, 0.1194, 0.539], ["O", 0.2978, 0.496, 0.6152], ["O", 0.8063, 0.0149, 0.5786], ["O", 0.0852, 0.9568, 0.4222], ["O", 0.7007, 0.0419, 0.6734], ["Ti", 0.9083, 0.861, 0.4379], ["Ti", 0.4869, 0.7705, 0.7475], ["O", 0.4417, 0.0349, 0.6846], ["O", 0.8682, 0.699, 0.3847], ["O", 0.4434, 0.1052, 0.4021], ["Ta", 0.8095, 0.4317, 0.7809], ["O", 0.6248, 0.1957, 0.4948], ["O", 0.774, 0.1292, 0.4292], ["Ti", 0.743, 0.0715, 0.7389], ["Ti", 0.7118, 0.4923, 0.2425], ["O", 0.6877, 0.8833, 0.7574], ["Ti", 0.4617, 0.0422, 0.4623], ["Ta", 0.0149, 0.5552, 0.2778], ["O", 0.3625, 0.4435, 0.2153], ["O", 0.5045, 0.6828, 0.5487], ["O", 0.5784, 0.0621, 0.7651], ["O", 0.413, 0.5963, 0.7672], ["Ti", 0.6344, 0.327, 0.5464], ["Ti", 0.8638, 0.0543, 0.6461], ["O", 0.5139, 0.2783, 0.7022], ["O", 0.6196, 0.3207, 0.7915], ["O", 0.8435, 0.2807, 0.7586], ["O", 0.9101, 0.6682, 0.909], ["Ti", 0.204, 0.755, 0.5417], ["O", 0.5157, 0.5328, 0.4584], ["Ti", 0.3186, 0.529, 0.2577], ["O", 0.8773, 0.645, 0.7974], ["O", 0.116, 0.4835, 0.7746], ["Ta", 0.2277, 0.8367, 0.3383], ["O", 0.7552, 0.6143, 0.2983], ["Ti", 0.7597, 0.7207, 0.647], ["O", 0.1733, 0.6385, 0.4916], ["Ti", 0.3169, 0.8597, 0.6561], ["O", 0.6172, 0.5395, 0.2028], ["O", 0.9323, 0.1407, 0.716], ["O", 0.7441, 0.6719, 0.7158], ["O", 0.7089, 0.843, 0.2817], ["O", 0.3739, 0.7882, 0.7932], ["O", 0.9954, 0.4289, 0.4282], ["O", 0.9012, 0.4587, 0.8419], ["O", 0.6887, 0.7135, 0.8309], ["Ta", 0.1641, 0.597, 0.4199], ["Ti", 0.2721, 0.1074, 0.4034], ["Ta", 0.6442, 0.8944, 0.4051], ["O", 0.6402, 0.2774, 0.6125], ["O", 0.1707, 0.6467, 0.8628], ["O", 0.9423, 0.2633, 0.5128], ["Ta", 0.1514, 0.0208, 0.8023], ["O", 0.7835, 0.7395, 0.5712], ["Ta", 0.4705, 0.1488, 0.7551], ["O", 0.3756, 0.1363, 0.8231], ["O", 0.0325, 0.2034, 0.6162], ["O", 0.4398, 0.7191, 0.2487], ["O", 0.3931, 0.8754, 0.3109], ["Ta", 0.8257, 0.2906, 0.462], ["O", 0.328, 0.7692, 0.5967], ["H", 0.4974, 0.2667, 0.2513], ["H", 0.5081, 0.5011, 0.2056], ["H", 0.6193, 0.1274, 0.2393], ["H", 0.0353, 0.8688, 0.2726], ["H", 0.7048, 0.6722, 0.8605], ["H", 0.2869, 0.479, 0.8986], ["H", 0.2088, 0.2663, 0.8442], ["H", 0.4276, 0.1959, 0.851]]}, "definitions": "The barrier for holes is the channel's valence edge less the insulator's, and that for electrons is the insulator's conduction edge less the channel's. By our own rule, the glass's valence edge passes over one filled level for every 20 anions, which in oxides usually puts it 0.2 to 0.7 eV under the highest, and with nitrogen can put it further. Its conduction edge passes over up to as many empty levels that are spread over fewer than ten atoms.", "run_times": ["r²SCAN and HSE06 on the channel in our DFT code, 2 runs (3 to 12 atoms): 8 to 30 s each on 16 vCPUs (AMD EPYC, Intel Xeon).", "melt, quench and vibrations of the glass with PET-MAD, 6 runs (104 atoms): 1,567 to 2,513 s each on 4 vCPUs (AMD EPYC).", "r²SCAN relaxation of the glass in our DFT code, 6 runs (104 atoms): 155 to 322 s each on 16 vCPUs (AMD EPYC, Intel Xeon).", "levels of the glass in our DFT code, once with HSE06 and twice with dielectric-dependent PBE0, 6 runs (104 atoms): 269 to 443 s each on 16 vCPUs (AMD EPYC, Intel Xeon).", "melt and quench of the film with PET-MAD, 16 runs (129 atoms): 1,943 to 2,705 s each on 4 vCPUs (AMD EPYC).", "relaxation of the sheet on the film with PET-MAD and D3, 16 runs (165 atoms): 451 to 727 s each on 4 vCPUs (AMD EPYC).", "r²SCAN+rVV10 relaxation of the stack in our DFT code, 16 runs (165 atoms): 68 to 344 s each on 16 vCPUs (AMD EPYC, Intel Xeon)."]}